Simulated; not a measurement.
{"series": "Selective deposition: a molecule's loss from a layer of IMe [1,3-dimethylimidazol-2-ylidene] on bare Cu(111), by each co-reactant", "what_changes": "the co-reactant", "about": "These values are gathered from the members' own records, and the series may have further members that aren't given here. A pair of members is compared in the methods that have both. The methods disagree on it if two put it in opposite orders, each by more than any stated margin, and it's otherwise too close to tell if one is within that margin. Signs are counted likewise. A percentage is null where the mean size is within the margin. Agreement between methods doesn't show that they're right.", "quantities": [{"quantity": "the energy of the fastest reaction's top, from the reactants, in eV", "methods_and_checks": ["Each member is the first loss from one small, full layer, of a molecule from its better-held half (or of the nearest pairs, for a disulfide). A molecule's going back as it came is left out of the losses by heat. Which sorts were searched depends on what lies near those molecules, such as a proton of the face's, so a difference between members may be their packings' doing. A lower path, or another reaction altogether, may exist. Plane-wave PAW DFT on slabs in the DFT code. Learned potentials proposed the structures, r²SCAN+rVV10 converged them, and any other method is a single point on those. Energies have no zero-point terms. The fastest of the searched reactions is taken for each member, by transition-state theory at 250 °C and 10 Pa, so its sort can change along the series. No rate can exceed the gas's collisions with a site. A star marks what is bound to the surface, and an amorphous face is one small patch, whose sites may not be typical. A product can fall back until its by-product leaves, or until a further step uses it up, which is assumed to take a second. An H atom that splits off an arriving molecule on a metal is assumed not to return. This method's transition states missed our check against measurements: r²SCAN+rVV10 put 18 of 19, mostly of small molecules on silicon and metals, lower against the gas than experiments do, and was off by 0.38 eV on average (76% of their mean size, or 3.7 decades in a rate at 250 °C), and rev-vdW-DF2 by 0.30 eV (59%). A second check judged r²SCAN+rVV10's mean errors by pass marks that we fixed beforehand. Its measurements are mostly of small molecules, and its desorptions mostly of weakly bound ones, near 200 K. The 55 free-energy barriers to desorption from metals were 22% off, mostly too high, which passes, but is no better than guessing one value for all (rev-vdW-DF2 was 30% off, mostly too low, and misses). Without Au and Ag r²SCAN+rVV10's error is 32%, which would miss. The 31 on bare oxides and graphite were 18% off, which passes (rev-vdW-DF2 was 29% off, and misses). The 20 prefactors of desorption were 1.5 decades off, mostly too high, which only just passes, but is no better than guessing one value for all. The 16 free-energy barriers to a first reaction on metals were 26% off, mostly too low, which misses (rev-vdW-DF2 was 26% off, mostly too low, and misses). The 14 free-energy barriers to a layer's decomposition on metals were 51% off, mostly too high, which misses, and is no better than guessing one value for all (rev-vdW-DF2 was 50% off, and misses). The worst was four times too high, in a perfect layer that left its fragments no free site, and 3 more layers gave no value. The 10 chances that a precursor reacts at a collision were 4.2 decades off, too high in 8, which misses, and is no better than guessing one value for all (rev-vdW-DF2 was 4.0 decades off, too high in 8, and misses). About half of those references are our estimates from the dose that saturates a face, whereas the calculation is for its best site. The 12 chances that H₂ or CH₄ reacts at a collision with a metal were 1.6 decades off, too high in 12, which passes (rev-vdW-DF2 was 1.0 decades off, too high in 10, and passes). The 43 full layers' densities were 27% off, which misses. On metals the outcome was right for 42 of 43 molecules that react on heating, and 18 of 27 that leave whole, which misses. Another 5 of its slowest cases hadn't ended. No rate was checked for a precursor of Mo, Ru or Hf, on a native oxide, or for any precursor on a layer. These are calculated steps on ideal slabs, and no forecast of whether or where a film grows, even where the methods agree. A rule that we built on such steps called 22 of 50 published cases of selective deposition rightly (44%), where always saying “no selectivity” gets 25."], "members": [{"member": "H₂ [hydrogen]", "note": "C₅H₇N₂* + H₂ → IMe + H*. A stretch of its way has no located saddle, and a higher one may lie there. Its cell is the wider one. The layer is crowded, in that its weakest molecule gains 0.6 eV less than a lone one in r²SCAN+rVV10. Any one molecule's loss can relieve that, so a fast loss may only thin the layer. ", "r²SCAN+rVV10": 0.7, "rev-vdW-DF2": 0.89, "optB88-vdW": 1.0}, {"member": "H₂O [water]", "note": "C₅H₇N₂* + H₂O → IMe + OH*. In r²SCAN+rVV10 its products lie 0.28 eV above that top, which can matter more to its rate. Its cell is the wider one. The layer is crowded, in that its weakest molecule gains 0.6 eV less than a lone one in r²SCAN+rVV10. Any one molecule's loss can relieve that, so a fast loss may only thin the layer.", "r²SCAN+rVV10": 0.32, "rev-vdW-DF2": 0.48, "optB88-vdW": 0.43}], "agreement": {"margin": 0.03, "all methods": {"on_each_member's_sign": {"agree": 2, "disagree": 0}, "on_each_pair's_order": {"agree": 1, "disagree": 0}}, "rev-vdW-DF2 against r²SCAN+rVV10": {"on_each_member's_sign": {"agree": 2, "disagree": 0}, "on_each_pair's_order": {"agree": 1, "disagree": 0}, "mean_difference": 0.175, "mean_absolute_difference_as_percent_of_the_mean_size": 34.3, "mean_absolute_difference_in_changes_between_members_as_percent_of_their_mean_size": 7.9}, "optB88-vdW against r²SCAN+rVV10": {"on_each_member's_sign": {"agree": 2, "disagree": 0}, "on_each_pair's_order": {"agree": 1, "disagree": 0}, "mean_difference": 0.205, "mean_absolute_difference_as_percent_of_the_mean_size": 40.2, "mean_absolute_difference_in_changes_between_members_as_percent_of_their_mean_size": 50.0}}}, {"quantity": "the fastest reaction's barrier from the bound molecule, in eV", "methods_and_checks": ["Each member is the first loss from one small, full layer, of a molecule from its better-held half (or of the nearest pairs, for a disulfide). A molecule's going back as it came is left out of the losses by heat. Which sorts were searched depends on what lies near those molecules, such as a proton of the face's, so a difference between members may be their packings' doing. A lower path, or another reaction altogether, may exist. Plane-wave PAW DFT on slabs in the DFT code. Learned potentials proposed the structures, r²SCAN+rVV10 converged them, and any other method is a single point on those. Energies have no zero-point terms. The fastest of the searched reactions is taken for each member, by transition-state theory at 250 °C and 10 Pa, so its sort can change along the series. No rate can exceed the gas's collisions with a site. A star marks what is bound to the surface, and an amorphous face is one small patch, whose sites may not be typical. A product can fall back until its by-product leaves, or until a further step uses it up, which is assumed to take a second. An H atom that splits off an arriving molecule on a metal is assumed not to return. This method's transition states missed our check against measurements: r²SCAN+rVV10 put 18 of 19, mostly of small molecules on silicon and metals, lower against the gas than experiments do, and was off by 0.38 eV on average (76% of their mean size, or 3.7 decades in a rate at 250 °C), and rev-vdW-DF2 by 0.30 eV (59%). A second check judged r²SCAN+rVV10's mean errors by pass marks that we fixed beforehand. Its measurements are mostly of small molecules, and its desorptions mostly of weakly bound ones, near 200 K. The 55 free-energy barriers to desorption from metals were 22% off, mostly too high, which passes, but is no better than guessing one value for all (rev-vdW-DF2 was 30% off, mostly too low, and misses). Without Au and Ag r²SCAN+rVV10's error is 32%, which would miss. The 31 on bare oxides and graphite were 18% off, which passes (rev-vdW-DF2 was 29% off, and misses). The 20 prefactors of desorption were 1.5 decades off, mostly too high, which only just passes, but is no better than guessing one value for all. The 16 free-energy barriers to a first reaction on metals were 26% off, mostly too low, which misses (rev-vdW-DF2 was 26% off, mostly too low, and misses). The 14 free-energy barriers to a layer's decomposition on metals were 51% off, mostly too high, which misses, and is no better than guessing one value for all (rev-vdW-DF2 was 50% off, and misses). The worst was four times too high, in a perfect layer that left its fragments no free site, and 3 more layers gave no value. The 10 chances that a precursor reacts at a collision were 4.2 decades off, too high in 8, which misses, and is no better than guessing one value for all (rev-vdW-DF2 was 4.0 decades off, too high in 8, and misses). About half of those references are our estimates from the dose that saturates a face, whereas the calculation is for its best site. The 12 chances that H₂ or CH₄ reacts at a collision with a metal were 1.6 decades off, too high in 12, which passes (rev-vdW-DF2 was 1.0 decades off, too high in 10, and passes). The 43 full layers' densities were 27% off, which misses. On metals the outcome was right for 42 of 43 molecules that react on heating, and 18 of 27 that leave whole, which misses. Another 5 of its slowest cases hadn't ended. No rate was checked for a precursor of Mo, Ru or Hf, on a native oxide, or for any precursor on a layer. These are calculated steps on ideal slabs, and no forecast of whether or where a film grows, even where the methods agree. A rule that we built on such steps called 22 of 50 published cases of selective deposition rightly (44%), where always saying “no selectivity” gets 25."], "members": [{"member": "H₂ [hydrogen]", "note": "C₅H₇N₂* + H₂ → IMe + H*. A stretch of its way has no located saddle, and a higher one may lie there. Its cell is the wider one. The layer is crowded, in that its weakest molecule gains 0.6 eV less than a lone one in r²SCAN+rVV10. Any one molecule's loss can relieve that, so a fast loss may only thin the layer. ", "r²SCAN+rVV10": 0.76, "rev-vdW-DF2": 0.95, "optB88-vdW": 1.09}, {"member": "H₂O [water]", "note": "C₅H₇N₂* + H₂O → IMe + OH*. In r²SCAN+rVV10 its products lie 0.28 eV above that top, which can matter more to its rate. Its cell is the wider one. The layer is crowded, in that its weakest molecule gains 0.6 eV less than a lone one in r²SCAN+rVV10. Any one molecule's loss can relieve that, so a fast loss may only thin the layer.", "r²SCAN+rVV10": 0.8, "rev-vdW-DF2": 0.9, "optB88-vdW": 0.91}], "agreement": {"margin": 0.03, "all methods": {"on_each_member's_sign": {"agree": 2, "disagree": 0}, "on_each_pair's_order": {"agree": 0, "disagree": 1}}, "rev-vdW-DF2 against r²SCAN+rVV10": {"on_each_member's_sign": {"agree": 2, "disagree": 0}, "on_each_pair's_order": {"agree": 0, "disagree": 1}, "mean_difference": 0.145, "mean_absolute_difference_as_percent_of_the_mean_size": 18.6, "mean_absolute_difference_in_changes_between_members_as_percent_of_their_mean_size": 225.0}, "optB88-vdW against r²SCAN+rVV10": {"on_each_member's_sign": {"agree": 2, "disagree": 0}, "on_each_pair's_order": {"agree": 0, "disagree": 1}, "mean_difference": 0.22, "mean_absolute_difference_as_percent_of_the_mean_size": 28.2, "mean_absolute_difference_in_changes_between_members_as_percent_of_their_mean_size": 550.0}}}, {"quantity": "the fastest reaction's effective free-energy barrier G at 250 °C and 10 Pa, in eV, such that its rate for a site is (kT/h) exp(−G/kT)", "methods_and_checks": ["Each member is the first loss from one small, full layer, of a molecule from its better-held half (or of the nearest pairs, for a disulfide). A molecule's going back as it came is left out of the losses by heat. Which sorts were searched depends on what lies near those molecules, such as a proton of the face's, so a difference between members may be their packings' doing. A lower path, or another reaction altogether, may exist. Plane-wave PAW DFT on slabs in the DFT code. Learned potentials proposed the structures, r²SCAN+rVV10 converged them, and any other method is a single point on those. Energies have no zero-point terms. The fastest of the searched reactions is taken for each member, by transition-state theory at 250 °C and 10 Pa, so its sort can change along the series. No rate can exceed the gas's collisions with a site. A star marks what is bound to the surface, and an amorphous face is one small patch, whose sites may not be typical. A product can fall back until its by-product leaves, or until a further step uses it up, which is assumed to take a second. An H atom that splits off an arriving molecule on a metal is assumed not to return. This method's transition states missed our check against measurements: r²SCAN+rVV10 put 18 of 19, mostly of small molecules on silicon and metals, lower against the gas than experiments do, and was off by 0.38 eV on average (76% of their mean size, or 3.7 decades in a rate at 250 °C), and rev-vdW-DF2 by 0.30 eV (59%). A second check judged r²SCAN+rVV10's mean errors by pass marks that we fixed beforehand. Its measurements are mostly of small molecules, and its desorptions mostly of weakly bound ones, near 200 K. The 55 free-energy barriers to desorption from metals were 22% off, mostly too high, which passes, but is no better than guessing one value for all (rev-vdW-DF2 was 30% off, mostly too low, and misses). Without Au and Ag r²SCAN+rVV10's error is 32%, which would miss. The 31 on bare oxides and graphite were 18% off, which passes (rev-vdW-DF2 was 29% off, and misses). The 20 prefactors of desorption were 1.5 decades off, mostly too high, which only just passes, but is no better than guessing one value for all. The 16 free-energy barriers to a first reaction on metals were 26% off, mostly too low, which misses (rev-vdW-DF2 was 26% off, mostly too low, and misses). The 14 free-energy barriers to a layer's decomposition on metals were 51% off, mostly too high, which misses, and is no better than guessing one value for all (rev-vdW-DF2 was 50% off, and misses). The worst was four times too high, in a perfect layer that left its fragments no free site, and 3 more layers gave no value. The 10 chances that a precursor reacts at a collision were 4.2 decades off, too high in 8, which misses, and is no better than guessing one value for all (rev-vdW-DF2 was 4.0 decades off, too high in 8, and misses). About half of those references are our estimates from the dose that saturates a face, whereas the calculation is for its best site. The 12 chances that H₂ or CH₄ reacts at a collision with a metal were 1.6 decades off, too high in 12, which passes (rev-vdW-DF2 was 1.0 decades off, too high in 10, and passes). The 43 full layers' densities were 27% off, which misses. On metals the outcome was right for 42 of 43 molecules that react on heating, and 18 of 27 that leave whole, which misses. Another 5 of its slowest cases hadn't ended. No rate was checked for a precursor of Mo, Ru or Hf, on a native oxide, or for any precursor on a layer. These are calculated steps on ideal slabs, and no forecast of whether or where a film grows, even where the methods agree. A rule that we built on such steps called 22 of 50 published cases of selective deposition rightly (44%), where always saying “no selectivity” gets 25."], "members": [{"member": "H₂ [hydrogen]", "note": "C₅H₇N₂* + H₂ → IMe + H*. A stretch of its way has no located saddle, and a higher one may lie there. In r²SCAN+rVV10 that rate is 10^-3.4 s⁻¹. Its cell is the wider one. The layer is crowded, in that its weakest molecule gains 0.6 eV less than a lone one in r²SCAN+rVV10. Any one molecule's loss can relieve that, so a fast loss may only thin the layer. ", "r²SCAN+rVV10": 1.7, "rev-vdW-DF2": 1.89, "optB88-vdW": 2.0}, {"member": "H₂O [water]", "note": "C₅H₇N₂* + H₂O → IMe + OH*. In r²SCAN+rVV10 its products lie 0.28 eV above that top, which can matter more to its rate. In r²SCAN+rVV10 that rate is 10^-2.2 s⁻¹. Its cell is the wider one. The layer is crowded, in that its weakest molecule gains 0.6 eV less than a lone one in r²SCAN+rVV10. Any one molecule's loss can relieve that, so a fast loss may only thin the layer.", "r²SCAN+rVV10": 1.58, "rev-vdW-DF2": 1.74, "optB88-vdW": 1.69}], "agreement": {"margin": 0.05, "all methods": {"on_each_member's_sign": {"agree": 2, "disagree": 0}, "on_each_pair's_order": {"agree": 1, "disagree": 0}}, "rev-vdW-DF2 against r²SCAN+rVV10": {"on_each_member's_sign": {"agree": 2, "disagree": 0}, "on_each_pair's_order": {"agree": 1, "disagree": 0}, "mean_difference": 0.175, "mean_absolute_difference_as_percent_of_the_mean_size": 10.7, "mean_absolute_difference_in_changes_between_members_as_percent_of_their_mean_size": 25.0}, "optB88-vdW against r²SCAN+rVV10": {"on_each_member's_sign": {"agree": 2, "disagree": 0}, "on_each_pair's_order": {"agree": 1, "disagree": 0}, "mean_difference": 0.205, "mean_absolute_difference_as_percent_of_the_mean_size": 12.5, "mean_absolute_difference_in_changes_between_members_as_percent_of_their_mean_size": 158.3}}}]}